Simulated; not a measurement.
{"formula": "La2Zn2In3", "space_group": "Cmcm", "property": "plasma frequency and Fermi velocity", "method": {"name": "r²SCAN", "program": "The DFT code and BoltzTraP2 26.3.1", "known_error": "In our tests on 28 metals, its plasma frequencies missed the measured ones by 13% in the median and were mostly too high, most of all in the magnets Fe and FeSn, at 1.7 and 2.6 times the measured."}, "notes": ["BoltzTraP2 interpolated the bands from 720 irreducible k-points. The sums over the Fermi surface are at 300 K, without spin–orbit coupling. The plasma frequency is Drude's, unscreened. All electrons are taken to have one mean free path λ, which isn't calculated. Correlations that make electrons heavier are left out."], "structure": {"cell": {"a": 4.731, "b": 20.42, "c": 7.435}, "sites": [["La", "4c", 0, 0.048, 0.25], ["La", "4c", 0, 0.836, 0.25], ["Zn", "8f", 0, 0.3151, 0.5703], ["In", "4c", 0, 0.2218, 0.25], ["In", "8f", 0, 0.4356, 0.0641]], "relaxed_in": "r²SCAN", "starting_structure": "a calculated one from the Alexandria database"}, "values": {"plasma_frequency_eV": 2.42, "rms_fermi_velocity_1e5_m_per_s": 4.56, "resistivity_times_mean_free_path_1e-16_ohm_m2": 40.5, "lowest_plasma_frequency_eV": 1.71, "highest_plasma_frequency_eV": 3.3, "resistivity_times_mean_free_path_along_best_axis_1e-16_ohm_m2": 21.9, "resistivity_times_mean_free_path_along_worst_axis_1e-16_ohm_m2": 79.6}, "ground_state": {"method": "r²SCAN", "program": "dft", "energy_above_hull_meV_per_atom": 44, "magnetic_order": "none"}, "notes_on_the_results": {"notes": ["The plasma frequency is 3.30 eV along a, 1.93 along c and 1.71 along b, with a root mean square of 2.42. On their own k-mesh, these sums have 0.28 states per eV and atom at the Fermi level.", "The resistivity times λ is 21.9 × 10⁻¹⁶ Ω m² along a, 63.2 along c and 79.6 along b, with a harmonic mean of 40.5."]}, "run_times": {"this_property": ["r²SCAN single point with band energies, 7 runs (14 atoms, 120 k-points): from 14 s (bands at 51 k-points) to 54 s (bands at 720 k-points) on 16 vCPUs (AMD EPYC), summing to 4.3 min.", "BoltzTraP2, band interpolation and Boltzmann transport, 4 runs (14 atoms, 6 bands): from 3 s (51 irreducible k-points) to 5 s (720 irreducible k-points) on 4 vCPUs (Intel Xeon), summing to 14 s.", "Together these used 71 vCPU-minutes."]}}